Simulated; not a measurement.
{"formula": "Ca2Pd5Au5", "space_group": "Pmmm", "property": "Mössbauer parameters", "of": {"nucleus": "197Au"}, "method": {"name": "r²SCAN", "program": "dft", "known_error": "Those of linear gold(I) were 11 to 38% too small, and those of square-planar gold(III) up to 1.9 mm/s off, most of all where the measured one is near zero."}, "notes": ["Spin–orbit coupling is left out, which can move the gradients at and beside Au. In our tests it moved some heavy elements' by next to nothing, and Bi's in Bi₂Se₃ by over half.", "The line was fitted to shifts from −1.47 to +2.45 mm/s, so one outside that range may be further off."], "structure": {"cell": {"a": 4.514, "b": 5.418, "c": 9.44}, "sites": [["Ca", "1a", 0, 0, 0], ["Ca", "1g", 0, 0.5, 0.5], ["Pd", "1d", 0.5, 0, 0.5], ["Pd", "4v", 0.5, 0.2494, 0.2518], ["Au", "1f", 0.5, 0.5, 0], ["Au", "2q", 0, 0, 0.3336], ["Au", "2r", 0, 0.5, 0.1745]], "relaxed_in": "r²SCAN", "starting_structure": "a calculated one from the Alexandria database"}, "values": {"sites": {"Au1": {"isomer_shift_mm_per_s": null, "quadrupole_splitting_mm_per_s": -3.12, "Vzz_1e21_V_per_m2": -26.8, "asymmetry": 0.78, "Vzz_axis": "along c"}, "Au2": {"isomer_shift_mm_per_s": null, "quadrupole_splitting_mm_per_s": -2.58, "Vzz_1e21_V_per_m2": -24.3, "asymmetry": 0.02, "Vzz_axis": "along a"}, "Au3": {"isomer_shift_mm_per_s": null, "quadrupole_splitting_mm_per_s": -2.79, "Vzz_1e21_V_per_m2": -25.8, "asymmetry": 0.34, "Vzz_axis": "along a"}}}, "ground_state": {"method": "r²SCAN", "program": "dft", "energy_above_hull_meV_per_atom": 0, "magnetic_order": "none"}, "notes_on_the_results": {"notes": ["The parameters are for atoms at rest. Velocities are for the γ ray of 77.3 keV. The splitting has the sign of eQVzz, for the ground level's tabulated quadrupole moment Q of +547 mb (Stone, IAEA, INDC(NDS)-0833, 2021). A site's number counts its element's sites in the structure's order.", "At Au1 the isomer shift comes out as +2.09 mm/s.", "At Au2 the isomer shift comes out as +3.02 mm/s.", "At Au3 the isomer shift comes out as +2.80 mm/s.", "By Löwdin's projections in the DFT code, Au1's d orbitals hold 9.72 electrons, and dxy + dx²−y² − (dxz + dyz)/2 − dz² is +0.05, with z along the axis of Vzz; Au2's d orbitals hold 9.71 electrons, and dxy + dx²−y² − (dxz + dyz)/2 − dz² is +0.05, with z along the axis of Vzz; Au3's d orbitals hold 9.72 electrons, and dxy + dx²−y² − (dxz + dyz)/2 − dz² is +0.04, with z along the axis of Vzz. These counts move charge from anions to cations, so they compare only between sites with like neighbours, and to about 0.03 electron. A positive imbalance makes Vzz more positive, but uneven p orbitals, which aren't counted, often outweigh it.", "The isomer shift is against a source in Pt, from the density at the nucleus by a straight line that is fitted to the measured shifts of 12 sites. It misses those by nearly a fifth of their range, so the shift isn't given as a value."]}, "run_times": {"this_property": ["r²SCAN single point with electric field gradients (12 atoms, 800 k-points): 95 s on 4 vCPUs (Intel Xeon).", "r²SCAN single point with electric field gradients on a coarser k-mesh as a check (12 atoms, 392 k-points): 64 s on 4 vCPUs (Intel Xeon).", "r²SCAN single point (12 atoms, 392 k-points): 17 s on 16 vCPUs (AMD EPYC).", "Together these used 15 vCPU-minutes."]}}